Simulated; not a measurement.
{"material": "amorphous Sc₂Si₂O₇ on GaN", "family": "amorphous insulators on GaN and silicon carbide", "design": {"channel": "GaN", "host": "Si", "guest": "Sc", "share": 0.5, "nitrogen": 0}, "what": "one periodic stack of amorphous Sc₂Si₂O₇ and GaN(0001), with two interfaces", "formula": "Ga120Sc22H18N120O86Si22", "method": "Quenched from the melt with the learned potential PET-MAD, and partly relaxed in r²SCAN with the channel's inner planes held. The barriers use this stack's line-up, HSE06 edges for the channel, and dielectric-dependent PBE0 edges for the vibrating glass. The channel is two mirrored halves, whose backs are capped with hydrogen and face each other across a gap.", "check_against_measurements": {"summary": "Barriers for holes were compared with 18 photoemission values from three groups, mostly of simple oxides on GaN. A change of insulator within one group's values was 0.63 eV off, against 1.03 eV for predicting no change, but among the metal oxides alone it was hardly better than predicting no change. Barriers for electrons failed the same check (1.6 eV off, no better than no change), and oxynitrides, the interface's own dipole and the other properties are unchecked.", "properties": {"barrier for holes": {"bar": "missed, with an error in a change of 0.63 eV, where 0.5 was allowed and predicting no change gives 1.03", "least_change_taken_as_resolved": "0.65 eV"}}, "failed": {"barrier for electrons": "an error in a change of 1.63 eV, against a bar of 0.50 and 1.60 for predicting no change"}}, "known_limit": "Against 12 measured cases on GaN and SiC, ten of this method's conduction edges were within about 0.8 eV, as often high as low. MgO's was about 3 eV too low, and that of an oxide of Al and Ti 1.5 eV too high. So a change in the barrier for electrons between insulators was no better than predicting none.", "caveats": ["By our own rule, a cell is partly crystallised if its cations' strongest Bragg peak is over half a perfect crystal's. Glassy ones have 0.15 to 0.4 of it, and some lie between.", "The hybrid's gaps of these glasses can miss those of real films by about 2 eV either way. Silica's is 9.9 eV against a measured 8.9 (Afanas'ev and Stesmans, 2000), and MgO's barriers on GaN are 2.3 eV for holes and 0.1 for electrons, against a measured 1.2 and 2.8 (Supardan and colleagues, 2019)."], "against_photoemission": "This very pair wasn't compared. In the check's SiO₂ on GaN, the barrier for holes is within 0.1 eV of the median of 2 series of measurements (whose values span 1.2 eV). This design may miss by another amount.", "quench_ps": 13.8, "partly_crystallised": false, "strongest_bragg_peak_of_the_cations": 0.172, "barriers_ev": {"electrons": 2.319, "holes": 1.986}, "r2scan_gap_at_one_k_point_ev": 2.39, "largest_force_left_ev_angstrom": 0.052, "structure_from_learned_potential": {"lattice_angstrom": [[9.567, 5.524, 0.0], [-9.567, 5.524, 0.0], [0.0, 0.0, 47.636]], "sites_fractional": [["Ga", 0.0041, 0.5026, 0.5901], ["Ga", 0.1676, 0.8334, 0.589], ["Ga", 0.0011, 0.0001, 0.5897], ["Ga", 0.172, 0.3392, 0.5906], ["Ga", 0.3328, 0.665, 0.584], ["Ga", 0.3484, 0.1652, 0.5907], ["Ga", 0.5016, 0.5016, 0.5891], ["Ga", 0.6684, 0.8305, 0.5875], ["Ga", 0.4931, 0.9905, 0.5867], ["Ga", 0.6698, 0.3411, 0.5896], ["Ga", 0.8386, 0.6672, 0.5905], ["Ga", 0.8333, 0.1676, 0.5895], ["N", 0.1661, 0.6663, 0.5746], ["N", 0.3332, 0.9974, 0.5743], ["N", 0.1751, 0.1698, 0.579], ["N", 0.3348, 0.4993, 0.5745], ["N", 0.5011, 0.8305, 0.5734], ["N", 0.5046, 0.3365, 0.5749], ["N", 0.6715, 0.665, 0.5757], ["N", 0.8343, 0.0015, 0.5759], ["N", 0.6633, 0.1659, 0.5774], ["N", 0.8386, 0.5005, 0.5759], ["N", 0.0006, 0.8354, 0.5754], ["N", 0.0012, 0.3332, 0.5764], ["Ga", 0.1653, 0.6667, 0.534], ["Ga", 0.3327, 0.9998, 0.534], ["Ga", 0.1684, 0.1673, 0.536], ["Ga", 0.3336, 0.4987, 0.5339], ["Ga", 0.5006, 0.8334, 0.5331], ["Ga", 0.5005, 0.3335, 0.5346], ["Ga", 0.6676, 0.6657, 0.5348], ["Ga", 0.8339, 0.0004, 0.5347], ["Ga", 0.6664, 0.1673, 0.5351], ["Ga", 0.8342, 0.5004, 0.5349], ["Ga", 0.9996, 0.8334, 0.5348], ["Ga", 0.0005, 0.3338, 0.5351], ["N", 0.0, 0.5, 0.521], ["N", 0.1667, 0.8333, 0.521], ["N", 0.0, 0.0, 0.521], ["N", 0.1667, 0.3333, 0.521], ["N", 0.3333, 0.6667, 0.521], ["N", 0.3333, 0.1667, 0.521], ["N", 0.5, 0.5, 0.521], ["N", 0.6667, 0.8333, 0.521], ["N", 0.5, 0.0, 0.521], ["N", 0.6667, 0.3333, 0.521], ["N", 0.8333, 0.6667, 0.521], ["N", 0.8333, 0.1667, 0.521], ["Ga", 0.0, 0.5, 0.48], ["Ga", 0.1667, 0.8333, 0.48], ["Ga", 0.0, 0.0, 0.48], ["Ga", 0.1667, 0.3333, 0.48], ["Ga", 0.3333, 0.6667, 0.48], ["Ga", 0.3333, 0.1667, 0.48], ["Ga", 0.5, 0.5, 0.48], ["Ga", 0.6667, 0.8333, 0.48], ["Ga", 0.5, 0.0, 0.48], ["Ga", 0.6667, 0.3333, 0.48], ["Ga", 0.8333, 0.6667, 0.48], ["Ga", 0.8333, 0.1667, 0.48], ["N", 0.1667, 0.6667, 0.4665], ["N", 0.3333, 1.0, 0.4665], ["N", 0.1667, 0.1667, 0.4665], ["N", 0.3333, 0.5, 0.4665], ["N", 0.5, 0.8333, 0.4665], ["N", 0.5, 0.3333, 0.4665], ["N", 0.6667, 0.6667, 0.4665], ["N", 0.8333, 1.0, 0.4665], ["N", 0.6667, 0.1667, 0.4665], ["N", 0.8333, 0.5, 0.4665], ["N", 0.0, 0.8333, 0.4665], ["N", 1.0, 0.3333, 0.4665], ["Ga", 0.1667, 0.6667, 0.4254], ["Ga", 0.3333, 1.0, 0.4254], ["Ga", 0.1667, 0.1667, 0.4254], ["Ga", 0.3333, 0.5, 0.4254], ["Ga", 0.5, 0.8333, 0.4254], ["Ga", 0.5, 0.3333, 0.4254], ["Ga", 0.6667, 0.6667, 0.4254], ["Ga", 0.8333, 1.0, 0.4254], ["Ga", 0.6667, 0.1667, 0.4254], ["Ga", 0.8333, 0.5, 0.4254], ["Ga", 0.0, 0.8333, 0.4254], ["Ga", 1.0, 0.3333, 0.4254], ["N", 0.0, 0.5, 0.412], ["N", 0.1667, 0.8333, 0.412], ["N", 0.0, 0.0, 0.412], ["N", 0.1667, 0.3333, 0.412], ["N", 0.3333, 0.6667, 0.412], ["N", 0.3333, 0.1667, 0.412], ["N", 0.5, 0.5, 0.412], ["N", 0.6667, 0.8333, 0.412], ["N", 0.5, 0.0, 0.412], ["N", 0.6667, 0.3333, 0.412], ["N", 0.8333, 0.6667, 0.412], ["N", 0.8333, 0.1667, 0.412], ["Ga", 0.0, 0.5, 0.3709], ["Ga", 0.1667, 0.8333, 0.3709], ["Ga", 0.0, 0.0, 0.3709], ["Ga", 0.1667, 0.3333, 0.3709], ["Ga", 0.3333, 0.6667, 0.3709], ["Ga", 0.3333, 0.1667, 0.3709], ["Ga", 0.5, 0.5, 0.3709], ["Ga", 0.6667, 0.8333, 0.3709], ["Ga", 0.5, 0.0, 0.3709], ["Ga", 0.6667, 0.3333, 0.3709], ["Ga", 0.8333, 0.6667, 0.3709], ["Ga", 0.8333, 0.1667, 0.3709], ["N", 0.1667, 0.6667, 0.3575], ["N", 0.3333, 1.0, 0.3575], ["N", 0.1667, 0.1667, 0.3575], ["N", 0.3333, 0.5, 0.3575], ["N", 0.5, 0.8333, 0.3575], ["N", 0.5, 0.3333, 0.3575], ["N", 0.6667, 0.6667, 0.3575], ["N", 0.8333, 1.0, 0.3575], ["N", 0.6667, 0.1667, 0.3575], ["N", 0.8333, 0.5, 0.3575], ["N", 0.0, 0.8333, 0.3575], ["N", 1.0, 0.3333, 0.3575], ["H", 0.3333, 1.0, 0.3361], ["H", 0.1667, 0.1667, 0.3361], ["H", 0.3333, 0.5, 0.3361], ["H", 0.5, 0.8333, 0.3361], ["H", 0.6667, 0.6667, 0.3361], ["H", 0.6667, 0.1667, 0.3361], ["H", 0.8333, 0.5, 0.3361], ["H", 0.0, 0.8333, 0.3361], ["H", 1.0, 0.3333, 0.3361], ["Ga", 0.9976, 0.5001, 0.0027], ["Ga", 0.1723, 0.8404, 0.9978], ["Ga", 0.9974, 0.9957, 0.0016], ["Ga", 0.1605, 0.3359, 0.0013], ["Ga", 0.3386, 0.6597, 0.998], ["Ga", 0.3296, 0.167, 0.002], ["Ga", 0.5014, 0.4967, 0.0013], ["Ga", 0.6681, 0.8318, 0.9975], ["Ga", 0.5008, 0.9917, 0.9999], ["Ga", 0.6587, 0.3227, 0.0002], ["Ga", 0.8347, 0.6655, 0.0009], ["Ga", 0.8306, 0.1623, 0.9994], ["N", 0.1725, 0.6701, 0.0115], ["N", 0.336, 0.0009, 0.013], ["N", 0.159, 0.1665, 0.0141], ["N", 0.3314, 0.493, 0.0143], ["N", 0.5011, 0.824, 0.0132], ["N", 0.4984, 0.3309, 0.0149], ["N", 0.6682, 0.6665, 0.0132], ["N", 0.8307, 0.9968, 0.0134], ["N", 0.666, 0.161, 0.014], ["N", 0.8268, 0.4953, 0.0131], ["N", 0.0041, 0.8318, 0.014], ["N", 0.9938, 0.3311, 0.0144], ["Ga", 0.1692, 0.6686, 0.0536], ["Ga", 0.3339, 0.9996, 0.0542], ["Ga", 0.1654, 0.1669, 0.0549], ["Ga", 0.3331, 0.4994, 0.0548], ["Ga", 0.5006, 0.8316, 0.054], ["Ga", 0.5002, 0.3334, 0.0551], ["Ga", 0.6669, 0.6676, 0.0542], ["Ga", 0.8321, 0.9993, 0.0542], ["Ga", 0.6667, 0.1658, 0.0544], ["Ga", 0.8315, 0.4991, 0.0545], ["Ga", 0.0013, 0.8333, 0.0546], ["Ga", 0.9987, 0.3321, 0.055], ["N", 0.0, 0.5, 0.068], ["N", 0.1667, 0.8333, 0.068], ["N", 0.0, 0.0, 0.068], ["N", 0.1667, 0.3333, 0.068], ["N", 0.3333, 0.6667, 0.068], ["N", 0.3333, 0.1667, 0.068], ["N", 0.5, 0.5, 0.068], ["N", 0.6667, 0.8333, 0.068], ["N", 0.5, 0.0, 0.068], ["N", 0.6667, 0.3333, 0.068], ["N", 0.8333, 0.6667, 0.068], ["N", 0.8333, 0.1667, 0.068], ["Ga", 0.0, 0.5, 0.109], ["Ga", 0.1667, 0.8333, 0.109], ["Ga", 0.0, 0.0, 0.109], ["Ga", 0.1667, 0.3333, 0.109], ["Ga", 0.3333, 0.6667, 0.109], ["Ga", 0.3333, 0.1667, 0.109], ["Ga", 0.5, 0.5, 0.109], ["Ga", 0.6667, 0.8333, 0.109], ["Ga", 0.5, 0.0, 0.109], ["Ga", 0.6667, 0.3333, 0.109], ["Ga", 0.8333, 0.6667, 0.109], ["Ga", 0.8333, 0.1667, 0.109], ["N", 0.1667, 0.6667, 0.1225], ["N", 0.3333, 1.0, 0.1225], ["N", 0.1667, 0.1667, 0.1225], ["N", 0.3333, 0.5, 0.1225], ["N", 0.5, 0.8333, 0.1225], ["N", 0.5, 0.3333, 0.1225], ["N", 0.6667, 0.6667, 0.1225], ["N", 0.8333, 1.0, 0.1225], ["N", 0.6667, 0.1667, 0.1225], ["N", 0.8333, 0.5, 0.1225], ["N", 0.0, 0.8333, 0.1225], ["N", 1.0, 0.3333, 0.1225], ["Ga", 0.1667, 0.6667, 0.1636], ["Ga", 0.3333, 1.0, 0.1636], ["Ga", 0.1667, 0.1667, 0.1636], ["Ga", 0.3333, 0.5, 0.1636], ["Ga", 0.5, 0.8333, 0.1636], ["Ga", 0.5, 0.3333, 0.1636], ["Ga", 0.6667, 0.6667, 0.1636], ["Ga", 0.8333, 1.0, 0.1636], ["Ga", 0.6667, 0.1667, 0.1636], ["Ga", 0.8333, 0.5, 0.1636], ["Ga", 0.0, 0.8333, 0.1636], ["Ga", 1.0, 0.3333, 0.1636], ["N", 0.0, 0.5, 0.177], ["N", 0.1667, 0.8333, 0.177], ["N", 0.0, 0.0, 0.177], ["N", 0.1667, 0.3333, 0.177], ["N", 0.3333, 0.6667, 0.177], ["N", 0.3333, 0.1667, 0.177], ["N", 0.5, 0.5, 0.177], ["N", 0.6667, 0.8333, 0.177], ["N", 0.5, 0.0, 0.177], ["N", 0.6667, 0.3333, 0.177], ["N", 0.8333, 0.6667, 0.177], ["N", 0.8333, 0.1667, 0.177], ["Ga", 0.0, 0.5, 0.2181], ["Ga", 0.1667, 0.8333, 0.2181], ["Ga", 0.0, 0.0, 0.2181], ["Ga", 0.1667, 0.3333, 0.2181], ["Ga", 0.3333, 0.6667, 0.2181], ["Ga", 0.3333, 0.1667, 0.2181], ["Ga", 0.5, 0.5, 0.2181], ["Ga", 0.6667, 0.8333, 0.2181], ["Ga", 0.5, 0.0, 0.2181], ["Ga", 0.6667, 0.3333, 0.2181], ["Ga", 0.8333, 0.6667, 0.2181], ["Ga", 0.8333, 0.1667, 0.2181], ["N", 0.1667, 0.6667, 0.2315], ["N", 0.3333, 1.0, 0.2315], ["N", 0.1667, 0.1667, 0.2315], ["N", 0.3333, 0.5, 0.2315], ["N", 0.5, 0.8333, 0.2315], ["N", 0.5, 0.3333, 0.2315], ["N", 0.6667, 0.6667, 0.2315], ["N", 0.8333, 1.0, 0.2315], ["N", 0.6667, 0.1667, 0.2315], ["N", 0.8333, 0.5, 0.2315], ["N", 0.0, 0.8333, 0.2315], ["N", 1.0, 0.3333, 0.2315], ["H", 0.3333, 1.0, 0.2529], ["H", 0.1667, 0.1667, 0.2529], ["H", 0.3333, 0.5, 0.2529], ["H", 0.5, 0.8333, 0.2529], ["H", 0.6667, 0.6667, 0.2529], ["H", 0.6667, 0.1667, 0.2529], ["H", 0.8333, 0.5, 0.2529], ["H", 0.0, 0.8333, 0.2529], ["H", 1.0, 0.3333, 0.2529], ["O", 0.8672, 0.8142, 0.915], ["Si", 0.1841, 0.1317, 0.6909], ["Sc", 0.7073, 0.0988, 0.7116], ["O", 0.092, 0.1952, 0.678], ["Sc", 0.8451, 0.5168, 0.6569], ["Sc", 0.5829, 0.8411, 0.9096], ["O", 0.6187, 0.1575, 0.6804], ["O", 0.9263, 0.4435, 0.6853], ["O", 0.9111, 0.1563, 0.8129], ["Sc", 0.0209, 0.0121, 0.8868], ["Si", 0.9521, 0.8124, 0.8281], ["O", 0.1529, 0.357, 0.8235], ["O", 0.6918, 0.5804, 0.8818], ["O", 0.3315, 0.668, 0.6256], ["O", 0.4228, 0.8377, 0.896], ["O", 0.8676, 0.2581, 0.7253], ["O", 0.9179, 0.705, 0.6808], ["O", 0.1692, 0.3851, 0.6284], ["O", 0.5124, 0.6425, 0.9182], ["Si", 0.8543, 0.8339, 0.9495], ["Sc", 0.152, 0.1904, 0.9416], ["O", 0.3829, 0.6022, 0.7657], ["Si", 0.0132, 0.9894, 0.7396], ["Sc", 0.9337, 0.1093, 0.6528], ["O", 0.1722, 0.8612, 0.9581], ["O", 0.1335, 0.4471, 0.7211], ["O", 0.6878, 0.7249, 0.688], ["O", 0.7071, 0.0675, 0.9129], ["Si", 0.5899, 0.3751, 0.7693], ["O", 0.3084, 0.7025, 0.7261], ["Si", 0.9846, 0.2999, 0.8295], ["O", 0.2138, 0.5974, 0.8056], ["O", 0.9195, 0.9243, 0.8132], ["O", 0.1111, 0.3416, 0.9614], ["Sc", 0.0657, 0.6465, 0.8192], ["O", 0.7712, 0.6423, 0.7292], ["Si", 0.4872, 0.8017, 0.6366], ["O", 0.5171, 0.4915, 0.9624], ["O", 0.5081, 0.9529, 0.9633], ["O", 0.6053, 0.2719, 0.9637], ["Sc", 0.4851, 0.3395, 0.648], ["O", 0.0424, 0.5301, 0.6298], ["O", 0.7598, 0.9973, 0.6783], ["Si", 0.2764, 0.5684, 0.705], ["Sc", 0.0171, 0.6654, 0.9353], ["O", 0.0399, 0.5946, 0.8625], ["O", 0.7664, 0.3946, 0.8673], ["Sc", 0.1022, 0.1317, 0.8161], ["O", 0.3962, 0.0722, 0.9272], ["O", 0.496, 0.7945, 0.6706], ["O", 0.9361, 0.4178, 0.8226], ["O", 0.9256, 0.0377, 0.7591], ["O", 0.9355, 0.3252, 0.9218], ["O", 0.3846, 0.9328, 0.7713], ["O", 0.3536, 0.6062, 0.9622], ["Si", 0.9686, 0.4172, 0.7158], ["Si", 0.9202, 0.4338, 0.8588], ["O", 0.9849, 0.9813, 0.9622], ["Si", 0.7775, 0.7458, 0.8843], ["O", 0.861, 0.5429, 0.9132], ["O", 0.1778, 0.8492, 0.6262], ["O", 0.9696, 0.1152, 0.9164], ["O", 0.6413, 0.0239, 0.7733], ["Sc", 0.4875, 0.8111, 0.7545], ["Sc", 0.4674, 0.3025, 0.9399], ["O", 0.9776, 0.9899, 0.6287], ["O", 0.8152, 0.1667, 0.6286], ["O", 0.2206, 0.566, 0.6732], ["Sc", 0.6267, 0.1532, 0.6397], ["Si", 0.0574, 0.4336, 0.9427], ["O", 0.1196, 0.8574, 0.8249], ["O", 0.2954, 0.1834, 0.9653], ["O", 0.9169, 0.8101, 0.8625], ["Sc", 0.5834, 0.1087, 0.9392], ["O", 0.4278, 0.5612, 0.8186], ["Si", 0.1823, 0.5276, 0.6406], ["O", 0.6113, 0.877, 0.7203], ["Sc", 0.792, 0.9755, 0.7892], ["Sc", 0.1989, 0.9289, 0.7833], ["O", 0.1609, 0.0414, 0.9168], ["Sc", 0.2407, 0.6865, 0.8887], ["Si", 0.6389, 0.8426, 0.6883], ["O", 0.1026, 0.7031, 0.778], ["O", 0.9935, 0.5046, 0.9641], ["Si", 0.5317, 0.0806, 0.7669], ["O", 0.3556, 0.237, 0.6857], ["O", 0.626, 0.4254, 0.6817], ["O", 0.7108, 0.8281, 0.959], ["O", 0.034, 0.8702, 0.7555], ["O", 0.8143, 0.1464, 0.9609], ["O", 0.5905, 0.3355, 0.908], ["O", 0.5332, 0.2143, 0.7814], ["Sc", 0.5163, 0.2299, 0.7043], ["O", 0.4044, 0.5395, 0.7055], ["O", 0.8702, 0.7037, 0.9622], ["Si", 0.2747, 0.5298, 0.8283], ["O", 0.7537, 0.4541, 0.7721], ["O", 0.9547, 0.3055, 0.8631], ["O", 0.9127, 0.9092, 0.7123], ["O", 0.2206, 0.1069, 0.7907], ["O", 0.1631, 0.8137, 0.9075], ["O", 0.8835, 0.6628, 0.8123], ["Si", 0.2349, 0.9517, 0.9279], ["Si", 0.7245, 0.4605, 0.894], ["O", 0.4734, 0.4727, 0.6264], ["O", 0.6945, 0.3595, 0.6299], ["O", 0.2754, 0.5791, 0.8592], ["O", 0.1492, 0.5698, 0.9235], ["O", 0.7087, 0.8391, 0.8787], ["O", 0.1477, 0.9857, 0.6774], ["O", 0.1176, 0.1143, 0.8556], ["O", 0.6198, 0.7641, 0.7828], ["O", 0.6186, 0.7956, 0.6245], ["O", 0.5484, 0.1094, 0.7329], ["O", 0.1571, 0.1125, 0.7255], ["Sc", 0.0369, 0.8532, 0.6477], ["O", 0.5323, 0.4758, 0.7815], ["Si", 0.8574, 0.1578, 0.9277], ["Si", 0.4963, 0.5987, 0.7876], ["Sc", 0.1755, 0.589, 0.7596], ["O", 0.8679, 0.6638, 0.6282], ["O", 0.9836, 0.5307, 0.7397], ["Si", 0.4209, 0.5363, 0.942], ["Si", 0.8383, 0.7489, 0.7028], ["Sc", 0.5681, 0.5196, 0.7107], ["O", 0.4966, 0.948, 0.6262], ["Sc", 0.9038, 0.6374, 0.7621], ["O", 0.3222, 0.3765, 0.9285], ["O", 0.4346, 0.1695, 0.625], ["O", 0.5349, 0.357, 0.7365]]}, "structure_after_r2scan": {"lattice_angstrom": [[9.567, 5.524, 0.0], [-9.567, 5.524, 0.0], [0.0, 0.0, 47.636]], "sites_fractional": [["Ga", 0.005, 0.5042, 0.5901], ["Ga", 0.168, 0.8352, 0.589], ["Ga", 0.0013, 0.0017, 0.5897], ["Ga", 0.1724, 0.3412, 0.5905], ["Ga", 0.3334, 0.6667, 0.584], ["Ga", 0.3483, 0.1664, 0.5907], ["Ga", 0.5016, 0.5027, 0.5888], ["Ga", 0.6685, 0.8313, 0.5875], ["Ga", 0.494, 0.9923, 0.5866], ["Ga", 0.6704, 0.3433, 0.5896], ["Ga", 0.8392, 0.669, 0.5907], ["Ga", 0.8339, 0.1691, 0.5893], ["N", 0.167, 0.6681, 0.5746], ["N", 0.3341, 0.9989, 0.5743], ["N", 0.1753, 0.1716, 0.5789], ["N", 0.3352, 0.5011, 0.5744], ["N", 0.5017, 0.8321, 0.5734], ["N", 0.505, 0.3377, 0.5749], ["N", 0.6719, 0.6665, 0.5757], ["N", 0.8343, 0.0026, 0.5759], ["N", 0.6637, 0.1678, 0.5773], ["N", 0.8395, 0.5025, 0.576], ["N", 0.0009, 0.8369, 0.5754], ["N", 0.0017, 0.3347, 0.5763], ["Ga", 0.1655, 0.6669, 0.534], ["Ga", 0.3327, 1.0, 0.5341], ["Ga", 0.1685, 0.1677, 0.536], ["Ga", 0.3336, 0.499, 0.5339], ["Ga", 0.5007, 0.8335, 0.5331], ["Ga", 0.5006, 0.3337, 0.5346], ["Ga", 0.6678, 0.666, 0.5348], ["Ga", 0.8339, 0.0005, 0.5347], ["Ga", 0.6664, 0.1676, 0.5351], ["Ga", 0.8344, 0.5007, 0.535], ["Ga", 0.9996, 0.8335, 0.5349], ["Ga", 0.0006, 0.3341, 0.5351], ["N", 0.0, 0.5, 0.521], ["N", 0.1667, 0.8333, 0.521], ["N", 0.0, 0.0, 0.521], ["N", 0.1667, 0.3333, 0.521], ["N", 0.3333, 0.6667, 0.521], ["N", 0.3333, 0.1667, 0.521], ["N", 0.5, 0.5, 0.521], ["N", 0.6667, 0.8333, 0.521], ["N", 0.5, 0.0, 0.521], ["N", 0.6667, 0.3333, 0.521], ["N", 0.8333, 0.6667, 0.521], ["N", 0.8333, 0.1667, 0.521], ["Ga", 0.0, 0.5, 0.48], ["Ga", 0.1667, 0.8333, 0.48], ["Ga", 0.0, 0.0, 0.48], ["Ga", 0.1667, 0.3333, 0.48], ["Ga", 0.3333, 0.6667, 0.48], ["Ga", 0.3333, 0.1667, 0.48], ["Ga", 0.5, 0.5, 0.48], ["Ga", 0.6667, 0.8333, 0.48], ["Ga", 0.5, 0.0, 0.48], ["Ga", 0.6667, 0.3333, 0.48], ["Ga", 0.8333, 0.6667, 0.48], ["Ga", 0.8333, 0.1667, 0.48], ["N", 0.1667, 0.6667, 0.4665], ["N", 0.3333, 1.0, 0.4665], ["N", 0.1667, 0.1667, 0.4665], ["N", 0.3333, 0.5, 0.4665], ["N", 0.5, 0.8333, 0.4665], ["N", 0.5, 0.3333, 0.4665], ["N", 0.6667, 0.6667, 0.4665], ["N", 0.8333, 1.0, 0.4665], ["N", 0.6667, 0.1667, 0.4665], ["N", 0.8333, 0.5, 0.4665], ["N", 0.0, 0.8333, 0.4665], ["N", 1.0, 0.3333, 0.4665], ["Ga", 0.1667, 0.6667, 0.4254], ["Ga", 0.3333, 1.0, 0.4254], ["Ga", 0.1667, 0.1667, 0.4254], ["Ga", 0.3333, 0.5, 0.4254], ["Ga", 0.5, 0.8333, 0.4254], ["Ga", 0.5, 0.3333, 0.4254], ["Ga", 0.6667, 0.6667, 0.4254], ["Ga", 0.8333, 1.0, 0.4254], ["Ga", 0.6667, 0.1667, 0.4254], ["Ga", 0.8333, 0.5, 0.4254], ["Ga", 0.0, 0.8333, 0.4254], ["Ga", 1.0, 0.3333, 0.4254], ["N", 0.0, 0.5, 0.412], ["N", 0.1667, 0.8333, 0.412], ["N", 0.0, 0.0, 0.412], ["N", 0.1667, 0.3333, 0.412], ["N", 0.3333, 0.6667, 0.412], ["N", 0.3333, 0.1667, 0.412], ["N", 0.5, 0.5, 0.412], ["N", 0.6667, 0.8333, 0.412], ["N", 0.5, 0.0, 0.412], ["N", 0.6667, 0.3333, 0.412], ["N", 0.8333, 0.6667, 0.412], ["N", 0.8333, 0.1667, 0.412], ["Ga", 0.0, 0.5, 0.3709], ["Ga", 0.1667, 0.8333, 0.3709], ["Ga", 0.0, 0.0, 0.3709], ["Ga", 0.1667, 0.3333, 0.3709], ["Ga", 0.3333, 0.6667, 0.3709], ["Ga", 0.3333, 0.1667, 0.3709], ["Ga", 0.5, 0.5, 0.3709], ["Ga", 0.6667, 0.8333, 0.3709], ["Ga", 0.5, 0.0, 0.3709], ["Ga", 0.6667, 0.3333, 0.3709], ["Ga", 0.8333, 0.6667, 0.3709], ["Ga", 0.8333, 0.1667, 0.3709], ["N", 0.1667, 0.6667, 0.3575], ["N", 0.3333, 1.0, 0.3575], ["N", 0.1667, 0.1667, 0.3575], ["N", 0.3333, 0.5, 0.3575], ["N", 0.5, 0.8333, 0.3575], ["N", 0.5, 0.3333, 0.3575], ["N", 0.6667, 0.6667, 0.3575], ["N", 0.8333, 1.0, 0.3575], ["N", 0.6667, 0.1667, 0.3575], ["N", 0.8333, 0.5, 0.3575], ["N", 0.0, 0.8333, 0.3575], ["N", 1.0, 0.3333, 0.3575], ["H", 0.3333, 1.0, 0.3361], ["H", 0.1667, 0.1667, 0.3361], ["H", 0.3333, 0.5, 0.3361], ["H", 0.5, 0.8333, 0.3361], ["H", 0.6667, 0.6667, 0.3361], ["H", 0.6667, 0.1667, 0.3361], ["H", 0.8333, 0.5, 0.3361], ["H", 0.0, 0.8333, 0.3361], ["H", 1.0, 0.3333, 0.3361], ["Ga", 0.9968, 0.5011, 0.0026], ["Ga", 0.1712, 0.8416, 0.9978], ["Ga", 0.9964, 0.9969, 0.0014], ["Ga", 0.1592, 0.3367, 0.001], ["Ga", 0.3367, 0.6609, 0.9981], ["Ga", 0.3286, 0.1686, 0.0016], ["Ga", 0.5005, 0.4986, 0.0011], ["Ga", 0.6679, 0.8328, 0.9978], ["Ga", 0.4995, 0.9932, 0.9994], ["Ga", 0.6575, 0.3243, 0.0002], ["Ga", 0.8342, 0.6668, 0.0008], ["Ga", 0.829, 0.1628, 0.9995], ["N", 0.1712, 0.6713, 0.0115], ["N", 0.3349, 0.0025, 0.0128], ["N", 0.1581, 0.1677, 0.0138], ["N", 0.3305, 0.4942, 0.0141], ["N", 0.5003, 0.8256, 0.0129], ["N", 0.497, 0.3325, 0.0147], ["N", 0.6676, 0.6671, 0.0132], ["N", 0.8303, 0.998, 0.0135], ["N", 0.6647, 0.1622, 0.0138], ["N", 0.8264, 0.4967, 0.0131], ["N", 0.0034, 0.8331, 0.0138], ["N", 0.9929, 0.3322, 0.0142], ["Ga", 0.169, 0.6689, 0.0536], ["Ga", 0.3338, 1.0, 0.054], ["Ga", 0.1653, 0.1671, 0.0547], ["Ga", 0.333, 0.4994, 0.0546], ["Ga", 0.5006, 0.832, 0.0538], ["Ga", 0.4999, 0.3335, 0.0549], ["Ga", 0.6669, 0.6675, 0.0542], ["Ga", 0.8322, 0.9995, 0.0543], ["Ga", 0.6665, 0.1659, 0.0543], ["Ga", 0.8314, 0.4993, 0.0545], ["Ga", 0.0012, 0.8334, 0.0546], ["Ga", 0.9986, 0.3322, 0.0549], ["N", 0.0, 0.5, 0.068], ["N", 0.1667, 0.8333, 0.068], ["N", 0.0, 0.0, 0.068], ["N", 0.1667, 0.3333, 0.068], ["N", 0.3333, 0.6667, 0.068], ["N", 0.3333, 0.1667, 0.068], ["N", 0.5, 0.5, 0.068], ["N", 0.6667, 0.8333, 0.068], ["N", 0.5, 0.0, 0.068], ["N", 0.6667, 0.3333, 0.068], ["N", 0.8333, 0.6667, 0.068], ["N", 0.8333, 0.1667, 0.068], ["Ga", 0.0, 0.5, 0.109], ["Ga", 0.1667, 0.8333, 0.109], ["Ga", 0.0, 0.0, 0.109], ["Ga", 0.1667, 0.3333, 0.109], ["Ga", 0.3333, 0.6667, 0.109], ["Ga", 0.3333, 0.1667, 0.109], ["Ga", 0.5, 0.5, 0.109], ["Ga", 0.6667, 0.8333, 0.109], ["Ga", 0.5, 0.0, 0.109], ["Ga", 0.6667, 0.3333, 0.109], ["Ga", 0.8333, 0.6667, 0.109], ["Ga", 0.8333, 0.1667, 0.109], ["N", 0.1667, 0.6667, 0.1225], ["N", 0.3333, 1.0, 0.1225], ["N", 0.1667, 0.1667, 0.1225], ["N", 0.3333, 0.5, 0.1225], ["N", 0.5, 0.8333, 0.1225], ["N", 0.5, 0.3333, 0.1225], ["N", 0.6667, 0.6667, 0.1225], ["N", 0.8333, 1.0, 0.1225], ["N", 0.6667, 0.1667, 0.1225], ["N", 0.8333, 0.5, 0.1225], ["N", 0.0, 0.8333, 0.1225], ["N", 1.0, 0.3333, 0.1225], ["Ga", 0.1667, 0.6667, 0.1636], ["Ga", 0.3333, 1.0, 0.1636], ["Ga", 0.1667, 0.1667, 0.1636], ["Ga", 0.3333, 0.5, 0.1636], ["Ga", 0.5, 0.8333, 0.1636], ["Ga", 0.5, 0.3333, 0.1636], ["Ga", 0.6667, 0.6667, 0.1636], ["Ga", 0.8333, 1.0, 0.1636], ["Ga", 0.6667, 0.1667, 0.1636], ["Ga", 0.8333, 0.5, 0.1636], ["Ga", 0.0, 0.8333, 0.1636], ["Ga", 1.0, 0.3333, 0.1636], ["N", 0.0, 0.5, 0.177], ["N", 0.1667, 0.8333, 0.177], ["N", 0.0, 0.0, 0.177], ["N", 0.1667, 0.3333, 0.177], ["N", 0.3333, 0.6667, 0.177], ["N", 0.3333, 0.1667, 0.177], ["N", 0.5, 0.5, 0.177], ["N", 0.6667, 0.8333, 0.177], ["N", 0.5, 0.0, 0.177], ["N", 0.6667, 0.3333, 0.177], ["N", 0.8333, 0.6667, 0.177], ["N", 0.8333, 0.1667, 0.177], ["Ga", 0.0, 0.5, 0.2181], ["Ga", 0.1667, 0.8333, 0.2181], ["Ga", 0.0, 0.0, 0.2181], ["Ga", 0.1667, 0.3333, 0.2181], ["Ga", 0.3333, 0.6667, 0.2181], ["Ga", 0.3333, 0.1667, 0.2181], ["Ga", 0.5, 0.5, 0.2181], ["Ga", 0.6667, 0.8333, 0.2181], ["Ga", 0.5, 0.0, 0.2181], ["Ga", 0.6667, 0.3333, 0.2181], ["Ga", 0.8333, 0.6667, 0.2181], ["Ga", 0.8333, 0.1667, 0.2181], ["N", 0.1667, 0.6667, 0.2315], ["N", 0.3333, 1.0, 0.2315], ["N", 0.1667, 0.1667, 0.2315], ["N", 0.3333, 0.5, 0.2315], ["N", 0.5, 0.8333, 0.2315], ["N", 0.5, 0.3333, 0.2315], ["N", 0.6667, 0.6667, 0.2315], ["N", 0.8333, 1.0, 0.2315], ["N", 0.6667, 0.1667, 0.2315], ["N", 0.8333, 0.5, 0.2315], ["N", 0.0, 0.8333, 0.2315], ["N", 1.0, 0.3333, 0.2315], ["H", 0.3333, 1.0, 0.2529], ["H", 0.1667, 0.1667, 0.2529], ["H", 0.3333, 0.5, 0.2529], ["H", 0.5, 0.8333, 0.2529], ["H", 0.6667, 0.6667, 0.2529], ["H", 0.6667, 0.1667, 0.2529], ["H", 0.8333, 0.5, 0.2529], ["H", 0.0, 0.8333, 0.2529], ["H", 1.0, 0.3333, 0.2529], ["O", 0.8639, 0.8156, 0.9149], ["Si", 0.1845, 0.1395, 0.6909], ["Sc", 0.7084, 0.1065, 0.7117], ["O", 0.0931, 0.2039, 0.6781], ["Sc", 0.837, 0.5213, 0.6579], ["Sc", 0.5746, 0.8455, 0.9069], ["O", 0.6217, 0.167, 0.6804], ["O", 0.9258, 0.4499, 0.6849], ["O", 0.903, 0.1561, 0.8134], ["Sc", 0.0145, 0.01, 0.8867], ["Si", 0.9481, 0.8136, 0.8278], ["O", 0.1461, 0.3558, 0.8228], ["O", 0.6844, 0.5806, 0.8828], ["O", 0.3338, 0.6722, 0.6255], ["O", 0.4167, 0.8394, 0.8915], ["O", 0.8686, 0.2665, 0.7253], ["O", 0.917, 0.7122, 0.6813], ["O", 0.1714, 0.3894, 0.6283], ["O", 0.5036, 0.6496, 0.9179], ["Si", 0.8523, 0.8348, 0.9495], ["Sc", 0.1491, 0.1918, 0.941], ["O", 0.3817, 0.6083, 0.765], ["Si", 0.0152, 0.9975, 0.7398], ["Sc", 0.9356, 0.1149, 0.6527], ["O", 0.1703, 0.8633, 0.958], ["O", 0.1344, 0.4542, 0.7205], ["O", 0.6893, 0.7333, 0.6878], ["O", 0.7018, 0.0676, 0.9129], ["Si", 0.5912, 0.3825, 0.7687], ["O", 0.3093, 0.7103, 0.7256], ["Si", 0.9785, 0.3013, 0.8293], ["O", 0.2076, 0.5951, 0.8047], ["O", 0.9146, 0.9243, 0.8128], ["O", 0.1068, 0.3404, 0.9609], ["Sc", 0.0644, 0.6504, 0.8187], ["O", 0.7698, 0.6504, 0.7292], ["Si", 0.4885, 0.8061, 0.6366], ["O", 0.513, 0.4974, 0.962], ["O", 0.5046, 0.96, 0.9626], ["O", 0.6029, 0.2781, 0.9637], ["Sc", 0.4849, 0.3433, 0.6477], ["O", 0.0446, 0.534, 0.6292], ["O", 0.7596, 0.0047, 0.678], ["Si", 0.2776, 0.5768, 0.7047], ["Sc", 0.0152, 0.667, 0.9354], ["O", 0.035, 0.599, 0.8618], ["O", 0.7619, 0.4003, 0.8662], ["Sc", 0.0967, 0.1327, 0.8156], ["O", 0.3927, 0.0749, 0.9268], ["O", 0.4967, 0.8007, 0.6705], ["O", 0.9319, 0.4206, 0.822], ["O", 0.9306, 0.0472, 0.7599], ["O", 0.9275, 0.3238, 0.9222], ["O", 0.3861, 0.9394, 0.771], ["O", 0.3441, 0.6063, 0.962], ["Si", 0.9695, 0.425, 0.7154], ["Si", 0.9157, 0.4381, 0.858], ["O", 0.9832, 0.9827, 0.962], ["Si", 0.7736, 0.7462, 0.8844], ["O", 0.8605, 0.5453, 0.9125], ["O", 0.1773, 0.8532, 0.6261], ["O", 0.9645, 0.115, 0.9163], ["O", 0.6433, 0.0322, 0.7724], ["Sc", 0.4857, 0.8175, 0.7539], ["Sc", 0.4655, 0.3088, 0.9397], ["O", 0.9793, 0.995, 0.6286], ["O", 0.8164, 0.17, 0.6283], ["O", 0.2215, 0.5734, 0.6728], ["Sc", 0.6296, 0.1571, 0.6398], ["Si", 0.0533, 0.4332, 0.9423], ["O", 0.1157, 0.8598, 0.8246], ["O", 0.2939, 0.1878, 0.9649], ["O", 0.9115, 0.8075, 0.8623], ["Sc", 0.5819, 0.1176, 0.9388], ["O", 0.4217, 0.5602, 0.8177], ["Si", 0.1837, 0.5323, 0.6404], ["O", 0.6123, 0.8841, 0.7201], ["Sc", 0.7897, 0.9794, 0.789], ["Sc", 0.1989, 0.9333, 0.7831], ["O", 0.157, 0.0422, 0.9165], ["Sc", 0.233, 0.6857, 0.8876], ["Si", 0.6397, 0.8502, 0.6882], ["O", 0.1033, 0.7092, 0.7776], ["O", 0.9929, 0.5066, 0.9639], ["Si", 0.5326, 0.0878, 0.7666], ["O", 0.3561, 0.2442, 0.6855], ["O", 0.6279, 0.4335, 0.6813], ["O", 0.7093, 0.8272, 0.9595], ["O", 0.0344, 0.876, 0.7551], ["O", 0.8104, 0.1447, 0.9611], ["O", 0.5921, 0.3343, 0.9085], ["O", 0.5328, 0.2215, 0.7809], ["Sc", 0.516, 0.2355, 0.704], ["O", 0.4062, 0.5487, 0.705], ["O", 0.8694, 0.7045, 0.962], ["Si", 0.2683, 0.5278, 0.8275], ["O", 0.7549, 0.4596, 0.7713], ["O", 0.9505, 0.3105, 0.8629], ["O", 0.9121, 0.9182, 0.7127], ["O", 0.2169, 0.1092, 0.7904], ["O", 0.1601, 0.8144, 0.9075], ["O", 0.8818, 0.665, 0.8115], ["Si", 0.232, 0.9533, 0.9277], ["Si", 0.7222, 0.4622, 0.8939], ["O", 0.4767, 0.4784, 0.6261], ["O", 0.6936, 0.362, 0.6298], ["O", 0.2668, 0.5757, 0.8583], ["O", 0.1435, 0.5668, 0.9224], ["O", 0.7083, 0.8421, 0.8782], ["O", 0.1461, 0.9935, 0.6771], ["O", 0.107, 0.1115, 0.8551], ["O", 0.6163, 0.7701, 0.7828], ["O", 0.6205, 0.8007, 0.6247], ["O", 0.5479, 0.1158, 0.7325], ["O", 0.1589, 0.1196, 0.7254], ["Sc", 0.0368, 0.857, 0.6479], ["O", 0.5349, 0.4852, 0.7804], ["Si", 0.8522, 0.1565, 0.9279], ["Si", 0.494, 0.604, 0.787], ["Sc", 0.1746, 0.5938, 0.7595], ["O", 0.867, 0.6681, 0.6284], ["O", 0.985, 0.5395, 0.739], ["Si", 0.4151, 0.5408, 0.9417], ["Si", 0.8387, 0.7582, 0.7032], ["Sc", 0.5689, 0.5272, 0.7105], ["O", 0.4981, 0.9523, 0.6261], ["Sc", 0.9045, 0.6444, 0.7618], ["O", 0.3198, 0.3806, 0.9279], ["O", 0.4332, 0.173, 0.6251], ["O", 0.5368, 0.3643, 0.7358]]}, "definitions": "The barrier for holes is the channel's valence edge less the insulator's, and that for electrons is the insulator's conduction edge less the channel's. By our own rule, the glass's valence edge passes over one filled level for every 20 anions, which in oxides usually puts it 0.2 to 0.7 eV under the highest, and with nitrogen can put it further. Its conduction edge passes over up to as many empty levels that are spread over fewer than ten atoms.", "run_times": ["r²SCAN and HSE06 on the channel's crystal (4 atoms): 11 s on 16 vCPUs (Intel Xeon).", "melt, quench and vibrations of the glass with PET-MAD, 6 runs (110 atoms): 1,724 to 2,504 s each on 4 vCPUs (AMD EPYC).", "r²SCAN relaxation of the glass in the DFT code, 6 runs (110 atoms): 144 to 370 s each on 16 vCPUs (AMD EPYC, Intel Xeon).", "levels of the glass in the DFT code, once with HSE06 and twice with dielectric-dependent PBE0, 6 runs (110 atoms): 204 to 1,012 s each on 16 vCPUs (AMD EPYC).", "melt and quench of the insulator on the channel with PET-MAD, 10 runs (298 atoms): 1,475 to 3,353 s each on 16 vCPUs (AMD EPYC).", "r²SCAN relaxation of the stack in the DFT code, 10 runs (388 atoms): 315 to 712 s each on 16 vCPUs (AMD EPYC, Intel Xeon)."]}